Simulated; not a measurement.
{"formula": "Y5Mg4Al", "space_group": "P4/mmm", "property": "orbital make-up of the electronic states", "method": {"name": "r²SCAN, with Löwdin's projections of the states", "program": "our DFT code", "known_error": "In our tests on 61 crystals, our DFT code and VASP agreed within 0.05 eV on a centre and 1 point on a share nine times in ten, but another choice of orbitals often changes a share by 10 to 60% of itself, and typically moves a centre by 0.1 eV, or by 0.3 for an early metal's d and 0.7 for a metal's p."}, "notes": ["Our DFT code projects the states on free atoms' orbitals, made orthogonal by Löwdin's method, and our own script averages over energy, so counts and shares are approximate.", "A shell's centre is the mean energy of the middle 80% of its filled states, over all its element's atoms, and its marks are the means around their 10% and 90% points. Its count includes its share of the bonds, so a formally empty shell has one too.", "Energies are from the Fermi level, and states are counted down to −17 eV. A shell may have gaps between its marks, so its centre is a mean and needn't be a level. Weight in a distant band can pull a mark far out, and the centre too.", "Densities of states are of both spins, and are converged to about 5%, except beside narrow peaks and in dips. Those at the Fermi level are averaged over about 0.1 eV, so beside a steep edge they take in its tail.", "The rest of the states lies in shells that aren't named, such as most elements' outer s, or in no orbital, as between the atoms. Most metals' empty p shells aren't projected on, so their neighbours' counts and shares take in part of that weight.", "The d shell of Y is wide enough to take in part of the neighbours' states, so its weight in the filled states and at the Fermi level can be too high."], "caution": "The crystal's structure or ground state is in some doubt; see the notes after the results.", "structure": {"cell": {"a": 3.74, "c": 19.149}, "sites": [["Y", "1a", 0, 0, 0], ["Y", "2g", 0, 0, 0.2054], ["Y", "2g", 0, 0, 0.4089], ["Mg", "2h", 0.5, 0.5, 0.1029], ["Mg", "2h", 0.5, 0.5, 0.3065], ["Al", "1d", 0.5, 0.5, 0.5]], "relaxed_in": "r²SCAN", "starting_structure": "a calculated one from the Alexandria database"}, "values": {"filled_shells": {"Y 4d": {"electrons_per_atom": 2.4, "centre_eV": -1.21, "lower_mark_eV": -3.1, "upper_mark_eV": -0.2}, "Al 3p": {"electrons_per_atom": 2.4, "centre_eV": -1.87, "lower_mark_eV": -4.2, "upper_mark_eV": -0.5}}, "states_at_the_fermi_level_per_eV_per_atom": 0.69, "mean_states_per_eV_per_atom_in_ranges_from_the_fermi_level": {"−1.5 to 0 eV": 0.8, "−0.3 to 0 eV": 0.92, "0 to 0.3 eV": 0.77, "0 to 1.5 eV": 0.79}, "shares_at_the_fermi_level_percent": {"Y 4d": 72, "Al 3p": 4, "the rest": 24}, "states_at_the_fermi_level_per_eV_per_atom_of_its_element": {"Y 4d": 1.0, "Al 3p": 0.28}}, "ground_state": {"method": "r²SCAN", "program": "our DFT code", "energy_above_hull_meV_per_atom": 9, "magnetic_order": "ferromagnetic", "kind_of_order_is_decided_in_this_method": false}, "notes_on_the_results": {"notes": ["Within 1.5 eV of the Fermi level the density of states, per eV and atom and averaged over about 0.1 eV, is highest (1.15) at +1.25 eV. Within 1.5 eV of the Fermi level it is lowest (0.51) at +0.50 eV.", "The remaining notes are on the crystal's structure and ground state.", "The magnetic order is undecided, since the lowest states are too close to rank with confidence. DFT often gives a metal weak moments that the real one lacks, so this one's may not be real."]}, "run_times": {"this_property": ["Our DFT code, r²SCAN single point with density of states (10 atoms, 300 k-points, 1,296-point k-mesh for the density of states, spin-polarised): 57 s on 16 vCPUs (AMD EPYC)."]}}